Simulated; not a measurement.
{"material": "amorphous Ge₀.₅Si₀.₅O₁.₂₂N₀.₅₂ on 4H-SiC", "family": "amorphous insulators on GaN and silicon carbide", "design": {"channel": "4H-SiC", "host": "Si", "guest": "Ge", "share": 0.5, "nitrogen": 0.3}, "what": "one periodic stack of amorphous Ge₀.₅Si₀.₅O₁.₂₂N₀.₅₂ and 4H-SiC(0001), with two interfaces", "formula": "C120Ge20H24N24O56Si140", "method": "Quenched from the melt with the learned potential PET-MAD, and partly relaxed in r²SCAN with the channel's inner planes held. The barriers use this stack's line-up, HSE06 edges for the channel, and dielectric-dependent PBE0 edges for the vibrating glass. The channel is two mirrored halves, whose backs are capped with hydrogen and face each other across a gap.", "check_against_measurements": {"summary": "Barriers for holes were compared with 18 photoemission values from three groups, mostly of simple oxides on GaN. A change of insulator within one group's values was 0.63 eV off, against 1.03 eV for predicting no change, but among the metal oxides alone it was hardly better than predicting no change. Barriers for electrons failed the same check (1.6 eV off, no better than no change), and oxynitrides, the interface's own dipole and the other properties are unchecked.", "properties": {"barrier for holes": {"bar": "missed, with an error in a change of 0.63 eV, where 0.5 was allowed and predicting no change gives 1.03", "least_change_taken_as_resolved": "0.65 eV"}}, "failed": {"barrier for electrons": "an error in a change of 1.63 eV, against a bar of 0.50 and 1.60 for predicting no change"}}, "known_limit": "Against 12 measured cases on GaN and SiC, ten of this method's conduction edges were within about 0.8 eV, as often high as low. MgO's was about 3 eV too low, and that of an oxide of Al and Ti 1.5 eV too high. So a change in the barrier for electrons between insulators was no better than predicting none.", "caveats": ["By our own rule, a cell is partly crystallised if its cations' strongest Bragg peak is over half a perfect crystal's. Glassy ones have 0.15 to 0.4 of it, and some lie between.", "The hybrid's gaps of these glasses can miss those of real films by about 2 eV either way. Silica's is 9.9 eV against a measured 8.9 (Afanas'ev and Stesmans, 2000), and MgO's barriers on GaN are 2.3 eV for holes and 0.1 for electrons, against a measured 1.2 and 2.8 (Supardan and colleagues, 2019)."], "against_photoemission": "This very pair wasn't compared. In the check's SiO₂ on 4H-SiC, the insulator's conduction edge over the channel's valence edge is 0.13 eV above one group's measured value, and the barrier for holes is 0.88 eV above one group's measured value. Nitrogen moves the valence edge, and this design may miss by another amount.", "quench_ps": 13.8, "partly_crystallised": false, "strongest_bragg_peak_of_the_cations": 0.358, "barriers_ev": {"electrons": 1.611, "holes": 0.661}, "r2scan_gap_at_one_k_point_ev": 0.151, "largest_force_left_ev_angstrom": 0.084, "structure_from_learned_potential": {"lattice_angstrom": [[9.228, 5.328, 0.0], [-9.228, 5.328, 0.0], [0.0, 0.0, 47.181]], "sites_fractional": [["Si", 0.9968, 0.496, 0.5801], ["Si", 0.1649, 0.835, 0.5817], ["Si", 0.0052, 0.0045, 0.581], ["Si", 0.1687, 0.3411, 0.5828], ["Si", 0.331, 0.6683, 0.5813], ["Si", 0.3414, 0.172, 0.5813], ["Si", 0.5033, 0.5042, 0.5809], ["Si", 0.669, 0.8364, 0.5803], ["Si", 0.5009, 0.9995, 0.5795], ["Si", 0.6699, 0.3367, 0.5792], ["Si", 0.8383, 0.6723, 0.5792], ["Si", 0.8317, 0.1648, 0.5803], ["C", 0.1633, 0.6663, 0.5682], ["C", 0.3344, 0.0004, 0.5682], ["C", 0.1722, 0.1736, 0.5693], ["C", 0.3354, 0.5037, 0.5685], ["C", 0.4995, 0.8329, 0.5675], ["C", 0.5035, 0.3376, 0.5671], ["C", 0.6693, 0.6703, 0.5674], ["C", 0.8366, 0.0019, 0.5676], ["C", 0.6658, 0.1666, 0.5671], ["C", 0.8363, 0.5034, 0.5665], ["C", 0.0036, 0.8382, 0.5674], ["C", 0.9995, 0.3317, 0.5677], ["Si", 0.1656, 0.6664, 0.5276], ["Si", 0.3335, 1.0, 0.5275], ["Si", 0.1678, 0.1685, 0.5282], ["Si", 0.3336, 0.5005, 0.5279], ["Si", 0.4996, 0.8328, 0.5273], ["Si", 0.5003, 0.334, 0.5273], ["Si", 0.6668, 0.6673, 0.5273], ["Si", 0.8342, 0.0005, 0.5274], ["Si", 0.6661, 0.1664, 0.527], ["Si", 0.8342, 0.5007, 0.5268], ["Si", 0.0008, 0.8341, 0.5273], ["Si", 0.0, 0.3327, 0.5275], ["C", 0.1667, 0.5, 0.5142], ["C", 0.3333, 0.8333, 0.5142], ["C", 0.1667, 1.0, 0.5142], ["C", 0.3333, 0.3333, 0.5142], ["C", 0.5, 0.6667, 0.5142], ["C", 0.5, 0.1667, 0.5142], ["C", 0.6667, 0.5, 0.5142], ["C", 0.8333, 0.8333, 0.5142], ["C", 0.6667, 1.0, 0.5142], ["C", 0.8333, 0.3333, 0.5142], ["C", 0.0, 0.6667, 0.5142], ["C", 0.0, 0.1667, 0.5142], ["Si", 0.1667, 0.5, 0.4741], ["Si", 0.3333, 0.8333, 0.4741], ["Si", 0.1667, 1.0, 0.4741], ["Si", 0.3333, 0.3333, 0.4741], ["Si", 0.5, 0.6667, 0.4741], ["Si", 0.5, 0.1667, 0.4741], ["Si", 0.6667, 0.5, 0.4741], ["Si", 0.8333, 0.8333, 0.4741], ["Si", 0.6667, 1.0, 0.4741], ["Si", 0.8333, 0.3333, 0.4741], ["Si", 0.0, 0.6667, 0.4741], ["Si", 0.0, 0.1667, 0.4741], ["C", 0.1667, 0.6667, 0.4607], ["C", 0.3333, 0.0, 0.4607], ["C", 0.1667, 0.1667, 0.4607], ["C", 0.3333, 0.5, 0.4607], ["C", 0.5, 0.8333, 0.4607], ["C", 0.5, 0.3333, 0.4607], ["C", 0.6667, 0.6667, 0.4607], ["C", 0.8333, 0.0, 0.4607], ["C", 0.6667, 0.1667, 0.4607], ["C", 0.8333, 0.5, 0.4607], ["C", 0.0, 0.8333, 0.4607], ["C", 0.0, 0.3333, 0.4607], ["Si", 0.1667, 0.6667, 0.4207], ["Si", 0.3333, 0.0, 0.4207], ["Si", 0.1667, 0.1667, 0.4207], ["Si", 0.3333, 0.5, 0.4207], ["Si", 0.5, 0.8333, 0.4207], ["Si", 0.5, 0.3333, 0.4207], ["Si", 0.6667, 0.6667, 0.4207], ["Si", 0.8333, 0.0, 0.4207], ["Si", 0.6667, 0.1667, 0.4207], ["Si", 0.8333, 0.5, 0.4207], ["Si", 0.0, 0.8333, 0.4207], ["Si", 0.0, 0.3333, 0.4207], ["C", 1.0, 0.5, 0.4075], ["C", 0.1667, 0.8333, 0.4075], ["C", 0.0, 0.0, 0.4075], ["C", 0.1667, 0.3333, 0.4075], ["C", 0.3333, 0.6667, 0.4075], ["C", 0.3333, 0.1667, 0.4075], ["C", 0.5, 0.5, 0.4075], ["C", 0.6667, 0.8333, 0.4075], ["C", 0.5, 1.0, 0.4075], ["C", 0.6667, 0.3333, 0.4075], ["C", 0.8333, 0.6667, 0.4075], ["C", 0.8333, 0.1667, 0.4075], ["Si", 1.0, 0.5, 0.3674], ["Si", 0.1667, 0.8333, 0.3674], ["Si", 0.0, 0.0, 0.3674], ["Si", 0.1667, 0.3333, 0.3674], ["Si", 0.3333, 0.6667, 0.3674], ["Si", 0.3333, 0.1667, 0.3674], ["Si", 0.5, 0.5, 0.3674], ["Si", 0.6667, 0.8333, 0.3674], ["Si", 0.5, 1.0, 0.3674], ["Si", 0.6667, 0.3333, 0.3674], ["Si", 0.8333, 0.6667, 0.3674], ["Si", 0.8333, 0.1667, 0.3674], ["C", 0.1667, 0.6667, 0.354], ["C", 0.3333, 0.0, 0.354], ["C", 0.1667, 0.1667, 0.354], ["C", 0.3333, 0.5, 0.354], ["C", 0.5, 0.8333, 0.354], ["C", 0.5, 0.3333, 0.354], ["C", 0.6667, 0.6667, 0.354], ["C", 0.8333, 0.0, 0.354], ["C", 0.6667, 0.1667, 0.354], ["C", 0.8333, 0.5, 0.354], ["C", 0.0, 0.8333, 0.354], ["C", 0.0, 0.3333, 0.354], ["H", 0.1667, 0.6667, 0.3313], ["H", 0.3333, 0.0, 0.3313], ["H", 0.1667, 0.1667, 0.3313], ["H", 0.3333, 0.5, 0.3313], ["H", 0.5, 0.8333, 0.3313], ["H", 0.5, 0.3333, 0.3313], ["H", 0.6667, 0.6667, 0.3313], ["H", 0.8333, 0.0, 0.3313], ["H", 0.6667, 0.1667, 0.3313], ["H", 0.8333, 0.5, 0.3313], ["H", 0.0, 0.8333, 0.3313], ["H", 0.0, 0.3333, 0.3313], ["Si", 0.0028, 0.5077, 1.0], ["Si", 0.1723, 0.837, 0.0021], ["Si", 0.9985, 0.9986, 0.998], ["Si", 0.1747, 0.3408, 0.9975], ["Si", 0.3324, 0.671, 0.001], ["Si", 0.3324, 0.1646, 0.0026], ["Si", 0.5007, 0.4981, 0.0015], ["Si", 0.6594, 0.832, 0.9983], ["Si", 0.5073, 0.0105, 0.0005], ["Si", 0.6691, 0.3392, 0.002], ["Si", 0.837, 0.6765, 0.9984], ["Si", 0.8341, 0.17, 0.0011], ["C", 0.1673, 0.6686, 0.0149], ["C", 0.3374, 0.0027, 0.0148], ["C", 0.164, 0.169, 0.012], ["C", 0.3365, 0.5045, 0.0132], ["C", 0.5, 0.8383, 0.0129], ["C", 0.4998, 0.3337, 0.0147], ["C", 0.6669, 0.6692, 0.0124], ["C", 0.8314, 0.9986, 0.0116], ["C", 0.6708, 0.1732, 0.0149], ["C", 0.8361, 0.5086, 0.0129], ["C", 0.0025, 0.8372, 0.0128], ["C", 0.0054, 0.3386, 0.0113], ["Si", 0.1667, 0.6667, 0.0541], ["Si", 0.3343, 0.0003, 0.0542], ["Si", 0.1652, 0.1671, 0.0529], ["Si", 0.3335, 0.5004, 0.0534], ["Si", 0.5003, 0.8343, 0.0533], ["Si", 0.5, 0.3334, 0.0542], ["Si", 0.6669, 0.6674, 0.0531], ["Si", 0.8328, 0.9992, 0.0527], ["Si", 0.667, 0.1675, 0.0541], ["Si", 0.8343, 0.5022, 0.0533], ["Si", 0.9999, 0.8337, 0.0532], ["Si", 0.0016, 0.3346, 0.0527], ["C", 0.1667, 0.5, 0.0666], ["C", 0.3333, 0.8333, 0.0666], ["C", 0.1667, 1.0, 0.0666], ["C", 0.3333, 0.3333, 0.0666], ["C", 0.5, 0.6667, 0.0666], ["C", 0.5, 0.1667, 0.0666], ["C", 0.6667, 0.5, 0.0666], ["C", 0.8333, 0.8333, 0.0666], ["C", 0.6667, 1.0, 0.0666], ["C", 0.8333, 0.3333, 0.0666], ["C", 0.0, 0.6667, 0.0666], ["C", 0.0, 0.1667, 0.0666], ["Si", 0.1667, 0.5, 0.1067], ["Si", 0.3333, 0.8333, 0.1067], ["Si", 0.1667, 1.0, 0.1067], ["Si", 0.3333, 0.3333, 0.1067], ["Si", 0.5, 0.6667, 0.1067], ["Si", 0.5, 0.1667, 0.1067], ["Si", 0.6667, 0.5, 0.1067], ["Si", 0.8333, 0.8333, 0.1067], ["Si", 0.6667, 1.0, 0.1067], ["Si", 0.8333, 0.3333, 0.1067], ["Si", 0.0, 0.6667, 0.1067], ["Si", 0.0, 0.1667, 0.1067], ["C", 0.1667, 0.6667, 0.1201], ["C", 0.3333, 0.0, 0.1201], ["C", 0.1667, 0.1667, 0.1201], ["C", 0.3333, 0.5, 0.1201], ["C", 0.5, 0.8333, 0.1201], ["C", 0.5, 0.3333, 0.1201], ["C", 0.6667, 0.6667, 0.1201], ["C", 0.8333, 0.0, 0.1201], ["C", 0.6667, 0.1667, 0.1201], ["C", 0.8333, 0.5, 0.1201], ["C", 0.0, 0.8333, 0.1201], ["C", 0.0, 0.3333, 0.1201], ["Si", 0.1667, 0.6667, 0.1601], ["Si", 0.3333, 0.0, 0.1601], ["Si", 0.1667, 0.1667, 0.1601], ["Si", 0.3333, 0.5, 0.1601], ["Si", 0.5, 0.8333, 0.1601], ["Si", 0.5, 0.3333, 0.1601], ["Si", 0.6667, 0.6667, 0.1601], ["Si", 0.8333, 0.0, 0.1601], ["Si", 0.6667, 0.1667, 0.1601], ["Si", 0.8333, 0.5, 0.1601], ["Si", 0.0, 0.8333, 0.1601], ["Si", 0.0, 0.3333, 0.1601], ["C", 1.0, 0.5, 0.1733], ["C", 0.1667, 0.8333, 0.1733], ["C", 0.0, 0.0, 0.1733], ["C", 0.1667, 0.3333, 0.1733], ["C", 0.3333, 0.6667, 0.1733], ["C", 0.3333, 0.1667, 0.1733], ["C", 0.5, 0.5, 0.1733], ["C", 0.6667, 0.8333, 0.1733], ["C", 0.5, 1.0, 0.1733], ["C", 0.6667, 0.3333, 0.1733], ["C", 0.8333, 0.6667, 0.1733], ["C", 0.8333, 0.1667, 0.1733], ["Si", 1.0, 0.5, 0.2135], ["Si", 0.1667, 0.8333, 0.2135], ["Si", 0.0, 0.0, 0.2135], ["Si", 0.1667, 0.3333, 0.2135], ["Si", 0.3333, 0.6667, 0.2135], ["Si", 0.3333, 0.1667, 0.2135], ["Si", 0.5, 0.5, 0.2135], ["Si", 0.6667, 0.8333, 0.2135], ["Si", 0.5, 1.0, 0.2135], ["Si", 0.6667, 0.3333, 0.2135], ["Si", 0.8333, 0.6667, 0.2135], ["Si", 0.8333, 0.1667, 0.2135], ["C", 0.1667, 0.6667, 0.2268], ["C", 0.3333, 0.0, 0.2268], ["C", 0.1667, 0.1667, 0.2268], ["C", 0.3333, 0.5, 0.2268], ["C", 0.5, 0.8333, 0.2268], ["C", 0.5, 0.3333, 0.2268], ["C", 0.6667, 0.6667, 0.2268], ["C", 0.8333, 0.0, 0.2268], ["C", 0.6667, 0.1667, 0.2268], ["C", 0.8333, 0.5, 0.2268], ["C", 0.0, 0.8333, 0.2268], ["C", 0.0, 0.3333, 0.2268], ["H", 0.1667, 0.6667, 0.2495], ["H", 0.3333, 0.0, 0.2495], ["H", 0.1667, 0.1667, 0.2495], ["H", 0.3333, 0.5, 0.2495], ["H", 0.5, 0.8333, 0.2495], ["H", 0.5, 0.3333, 0.2495], ["H", 0.6667, 0.6667, 0.2495], ["H", 0.8333, 0.0, 0.2495], ["H", 0.6667, 0.1667, 0.2495], ["H", 0.8333, 0.5, 0.2495], ["H", 0.0, 0.8333, 0.2495], ["H", 0.0, 0.3333, 0.2495], ["N", 0.1681, 0.8443, 0.6189], ["Si", 0.6699, 0.9953, 0.6307], ["N", 0.7077, 0.2984, 0.8415], ["O", 0.0235, 0.844, 0.917], ["O", 0.3628, 0.4316, 0.7198], ["O", 0.5257, 0.1788, 0.662], ["O", 0.0872, 0.8928, 0.8235], ["O", 0.5466, 0.611, 0.6732], ["N", 0.3571, 0.8409, 0.6717], ["O", 0.5989, 0.9412, 0.9135], ["O", 0.4914, 0.7555, 0.7124], ["N", 0.8249, 0.1822, 0.8728], ["N", 0.5981, 0.2777, 0.8303], ["Ge", 0.3669, 0.5459, 0.9465], ["O", 0.5393, 0.8237, 0.8123], ["Si", 0.6148, 0.8111, 0.9288], ["O", 0.9905, 0.3754, 0.8264], ["O", 0.237, 0.0393, 0.6601], ["Ge", 0.1727, 0.5191, 0.6393], ["O", 0.8159, 0.3147, 0.6641], ["N", 0.2161, 0.3539, 0.9601], ["Si", 0.1681, 0.6772, 0.9518], ["O", 0.1685, 0.8406, 0.8708], ["O", 0.5065, 0.9821, 0.6169], ["Si", 0.3828, 0.1789, 0.6498], ["Si", 0.2215, 0.2477, 0.7911], ["Ge", 0.4076, 0.5812, 0.6975], ["O", 0.6673, 0.4963, 0.9127], ["O", 0.8423, 0.6739, 0.6142], ["N", 0.676, 0.3446, 0.9653], ["O", 0.6721, 0.8613, 0.6149], ["Ge", 0.434, 0.5852, 0.8724], ["Ge", 0.7533, 0.999, 0.8904], ["O", 0.3667, 0.1765, 0.6153], ["Ge", 0.5033, 0.0528, 0.7485], ["O", 0.3276, 0.9656, 0.7298], ["O", 0.1055, 0.8222, 0.697], ["Si", 0.0291, 0.92, 0.7004], ["O", 0.0375, 0.483, 0.7742], ["Ge", 0.6949, 0.5176, 0.6292], ["N", 0.3241, 0.1512, 0.9662], ["Si", 0.842, 0.2352, 0.8374], ["O", 0.8111, 0.1707, 0.9672], ["Ge", 0.2017, 0.264, 0.7262], ["O", 0.8835, 0.4153, 0.7243], ["O", 0.9121, 0.8287, 0.7254], ["Si", 0.2431, 0.8106, 0.7471], ["Ge", 0.5096, 0.3564, 0.896], ["N", 0.615, 0.2245, 0.7658], ["Si", 0.9183, 0.7391, 0.7532], ["O", 0.1588, 0.6927, 0.9177], ["Si", 0.9771, 0.9305, 0.8065], ["O", 0.5467, 0.2181, 0.8903], ["O", 0.9831, 0.9739, 0.9632], ["Si", 0.1625, 0.839, 0.9046], ["O", 0.1203, 0.0949, 0.7085], ["O", 0.9806, 0.4593, 0.6164], ["O", 0.7557, 0.239, 0.9217], ["O", 0.6155, 0.3445, 0.7121], ["Ge", 0.4205, 0.4827, 0.649], ["O", 0.0226, 0.539, 0.9653], ["O", 0.3675, 0.2902, 0.8095], ["O", 0.0877, 0.5979, 0.6615], ["Si", 0.3359, 0.2971, 0.9513], ["Ge", 0.079, 0.9294, 0.6403], ["N", 0.4777, 0.639, 0.9155], ["Ge", 0.1831, 0.7179, 0.6894], ["O", 0.8314, 0.8944, 0.8241], ["O", 0.628, 0.8107, 0.9637], ["N", 0.6944, 0.354, 0.6154], ["O", 0.3906, 0.3188, 0.6632], ["O", 0.3474, 0.9041, 0.8276], ["Ge", 0.681, 0.505, 0.9495], ["N", 0.5269, 0.5123, 0.6172], ["O", 0.0742, 0.1054, 0.8021], ["Si", 0.231, 0.9384, 0.8423], ["O", 0.9048, 0.8299, 0.7794], ["Ge", 0.7229, 0.3803, 0.7432], ["O", 0.7223, 0.5082, 0.6649], ["N", 0.3847, 0.8664, 0.7711], ["N", 0.4628, 0.4132, 0.8636], ["O", 0.0721, 0.318, 0.7301], ["Si", 0.6951, 0.9201, 0.8277], ["Ge", 0.527, 0.909, 0.6918], ["Si", 0.9065, 0.8467, 0.9385], ["O", 0.0118, 0.0039, 0.6156], ["N", 0.3153, 0.6638, 0.964], ["Ge", 0.3462, 0.0057, 0.951], ["O", 0.1736, 0.3693, 0.6174], ["Ge", 0.3243, 0.8352, 0.634], ["O", 0.0833, 0.7681, 0.7586], ["Si", 0.8225, 0.3201, 0.63], ["O", 0.7924, 0.5683, 0.7548], ["N", 0.7897, 0.873, 0.9167], ["Si", 0.1193, 0.4744, 0.8021], ["Si", 0.6868, 0.1967, 0.9523], ["O", 0.2449, 0.6385, 0.811], ["O", 0.6586, 0.883, 0.8614], ["N", 0.5235, 0.0435, 0.9637], ["Si", 0.3795, 0.8072, 0.8048], ["O", 0.2488, 0.221, 0.7589], ["N", 0.8257, 0.685, 0.9606], ["Si", 0.4293, 0.2759, 0.8394], ["O", 0.7611, 0.0913, 0.8184], ["O", 0.9569, 0.8973, 0.6683], ["Ge", 0.7448, 0.2962, 0.8872], ["O", 0.6575, 0.9761, 0.6641], ["O", 0.3109, 0.9824, 0.915], ["Ge", 0.0554, 0.4707, 0.7372], ["O", 0.3171, 0.112, 0.8503], ["N", 0.1984, 0.6533, 0.7248], ["O", 0.2019, 0.3865, 0.7958], ["N", 0.4934, 0.4731, 0.9636], ["N", 0.2727, 0.4927, 0.6673], ["O", 0.3559, 0.3025, 0.9176], ["N", 0.1969, 0.8377, 0.9662], ["Ge", 0.6716, 0.3348, 0.6786], ["N", 0.8039, 0.1591, 0.6174], ["O", 0.6003, 0.0438, 0.7174], ["N", 0.3143, 0.6738, 0.6179]]}, "structure_after_r2scan": {"lattice_angstrom": [[9.228, 5.328, 0.0], [-9.228, 5.328, 0.0], [0.0, 0.0, 47.181]], "sites_fractional": [["Si", 0.9944, 0.4923, 0.5801], ["Si", 0.1624, 0.8311, 0.5816], ["Si", 0.0037, 0.0013, 0.5811], ["Si", 0.1662, 0.3373, 0.5825], ["Si", 0.3294, 0.6653, 0.5812], ["Si", 0.3393, 0.1686, 0.5814], ["Si", 0.5019, 0.5014, 0.5819], ["Si", 0.6674, 0.8341, 0.5803], ["Si", 0.4987, 0.9964, 0.5797], ["Si", 0.668, 0.3335, 0.5792], ["Si", 0.8366, 0.6693, 0.5794], ["Si", 0.8296, 0.1613, 0.5804], ["C", 0.1616, 0.6632, 0.568], ["C", 0.3324, 0.9976, 0.5681], ["C", 0.1705, 0.1705, 0.5692], ["C", 0.3344, 0.5009, 0.5686], ["C", 0.4983, 0.8307, 0.5672], ["C", 0.5015, 0.3351, 0.5673], ["C", 0.6674, 0.6677, 0.5677], ["C", 0.8356, 0.9992, 0.5676], ["C", 0.664, 0.1637, 0.567], ["C", 0.8346, 0.501, 0.5663], ["C", 0.0014, 0.8351, 0.5672], ["C", 0.9975, 0.3286, 0.5674], ["Si", 0.1651, 0.6658, 0.5277], ["Si", 0.3332, 0.9994, 0.5277], ["Si", 0.1676, 0.168, 0.5282], ["Si", 0.3338, 0.5001, 0.528], ["Si", 0.4993, 0.8323, 0.5273], ["Si", 0.5001, 0.3338, 0.5275], ["Si", 0.6664, 0.6668, 0.5275], ["Si", 0.8342, 0.0001, 0.5275], ["Si", 0.6657, 0.1659, 0.5271], ["Si", 0.8341, 0.5005, 0.5269], ["Si", 0.0005, 0.8335, 0.5273], ["Si", 0.9996, 0.332, 0.5274], ["C", 0.1667, 0.5, 0.5142], ["C", 0.3333, 0.8333, 0.5142], ["C", 0.1667, 1.0, 0.5142], ["C", 0.3333, 0.3333, 0.5142], ["C", 0.5, 0.6667, 0.5142], ["C", 0.5, 0.1667, 0.5142], ["C", 0.6667, 0.5, 0.5142], ["C", 0.8333, 0.8333, 0.5142], ["C", 0.6667, 1.0, 0.5142], ["C", 0.8333, 0.3333, 0.5142], ["C", 0.0, 0.6667, 0.5142], ["C", 0.0, 0.1667, 0.5142], ["Si", 0.1667, 0.5, 0.4741], ["Si", 0.3333, 0.8333, 0.4741], ["Si", 0.1667, 1.0, 0.4741], ["Si", 0.3333, 0.3333, 0.4741], ["Si", 0.5, 0.6667, 0.4741], ["Si", 0.5, 0.1667, 0.4741], ["Si", 0.6667, 0.5, 0.4741], ["Si", 0.8333, 0.8333, 0.4741], ["Si", 0.6667, 1.0, 0.4741], ["Si", 0.8333, 0.3333, 0.4741], ["Si", 0.0, 0.6667, 0.4741], ["Si", 0.0, 0.1667, 0.4741], ["C", 0.1667, 0.6667, 0.4607], ["C", 0.3333, 0.0, 0.4607], ["C", 0.1667, 0.1667, 0.4607], ["C", 0.3333, 0.5, 0.4607], ["C", 0.5, 0.8333, 0.4607], ["C", 0.5, 0.3333, 0.4607], ["C", 0.6667, 0.6667, 0.4607], ["C", 0.8333, 0.0, 0.4607], ["C", 0.6667, 0.1667, 0.4607], ["C", 0.8333, 0.5, 0.4607], ["C", 0.0, 0.8333, 0.4607], ["C", 0.0, 0.3333, 0.4607], ["Si", 0.1667, 0.6667, 0.4207], ["Si", 0.3333, 0.0, 0.4207], ["Si", 0.1667, 0.1667, 0.4207], ["Si", 0.3333, 0.5, 0.4207], ["Si", 0.5, 0.8333, 0.4207], ["Si", 0.5, 0.3333, 0.4207], ["Si", 0.6667, 0.6667, 0.4207], ["Si", 0.8333, 0.0, 0.4207], ["Si", 0.6667, 0.1667, 0.4207], ["Si", 0.8333, 0.5, 0.4207], ["Si", 0.0, 0.8333, 0.4207], ["Si", 0.0, 0.3333, 0.4207], ["C", 1.0, 0.5, 0.4075], ["C", 0.1667, 0.8333, 0.4075], ["C", 0.0, 0.0, 0.4075], ["C", 0.1667, 0.3333, 0.4075], ["C", 0.3333, 0.6667, 0.4075], ["C", 0.3333, 0.1667, 0.4075], ["C", 0.5, 0.5, 0.4075], ["C", 0.6667, 0.8333, 0.4075], ["C", 0.5, 1.0, 0.4075], ["C", 0.6667, 0.3333, 0.4075], ["C", 0.8333, 0.6667, 0.4075], ["C", 0.8333, 0.1667, 0.4075], ["Si", 1.0, 0.5, 0.3674], ["Si", 0.1667, 0.8333, 0.3674], ["Si", 0.0, 0.0, 0.3674], ["Si", 0.1667, 0.3333, 0.3674], ["Si", 0.3333, 0.6667, 0.3674], ["Si", 0.3333, 0.1667, 0.3674], ["Si", 0.5, 0.5, 0.3674], ["Si", 0.6667, 0.8333, 0.3674], ["Si", 0.5, 1.0, 0.3674], ["Si", 0.6667, 0.3333, 0.3674], ["Si", 0.8333, 0.6667, 0.3674], ["Si", 0.8333, 0.1667, 0.3674], ["C", 0.1667, 0.6667, 0.354], ["C", 0.3333, 0.0, 0.354], ["C", 0.1667, 0.1667, 0.354], ["C", 0.3333, 0.5, 0.354], ["C", 0.5, 0.8333, 0.354], ["C", 0.5, 0.3333, 0.354], ["C", 0.6667, 0.6667, 0.354], ["C", 0.8333, 0.0, 0.354], ["C", 0.6667, 0.1667, 0.354], ["C", 0.8333, 0.5, 0.354], ["C", 0.0, 0.8333, 0.354], ["C", 0.0, 0.3333, 0.354], ["H", 0.1667, 0.6667, 0.3313], ["H", 0.3333, 0.0, 0.3313], ["H", 0.1667, 0.1667, 0.3313], ["H", 0.3333, 0.5, 0.3313], ["H", 0.5, 0.8333, 0.3313], ["H", 0.5, 0.3333, 0.3313], ["H", 0.6667, 0.6667, 0.3313], ["H", 0.8333, 0.0, 0.3313], ["H", 0.6667, 0.1667, 0.3313], ["H", 0.8333, 0.5, 0.3313], ["H", 0.0, 0.8333, 0.3313], ["H", 0.0, 0.3333, 0.3313], ["Si", 0.0003, 0.5037, 1.0], ["Si", 0.1703, 0.8336, 0.0019], ["Si", 0.9956, 0.9948, 0.998], ["Si", 0.1731, 0.336, 0.9973], ["Si", 0.3298, 0.6664, 0.0008], ["Si", 0.3306, 0.1602, 0.0023], ["Si", 0.4997, 0.4941, 0.001], ["Si", 0.6554, 0.8265, 0.9978], ["Si", 0.5049, 0.0057, 0.0004], ["Si", 0.6685, 0.3337, 0.0003], ["Si", 0.8342, 0.6728, 0.9979], ["Si", 0.8326, 0.166, 0.0016], ["C", 0.1651, 0.6651, 0.015], ["C", 0.3356, 0.9991, 0.0149], ["C", 0.1624, 0.165, 0.0121], ["C", 0.3352, 0.5007, 0.0131], ["C", 0.4975, 0.8343, 0.0129], ["C", 0.4996, 0.3296, 0.0142], ["C", 0.6652, 0.6659, 0.0124], ["C", 0.8289, 0.9947, 0.0118], ["C", 0.6689, 0.1694, 0.0149], ["C", 0.8332, 0.5039, 0.0124], ["C", 0.0007, 0.8338, 0.0127], ["C", 0.004, 0.3355, 0.0115], ["Si", 0.1663, 0.6662, 0.054], ["Si", 0.3341, 0.9998, 0.0541], ["Si", 0.1648, 0.1664, 0.0527], ["Si", 0.3335, 0.5, 0.0532], ["Si", 0.4997, 0.8336, 0.0531], ["Si", 0.5004, 0.3327, 0.0537], ["Si", 0.6664, 0.6667, 0.0528], ["Si", 0.832, 0.998, 0.0526], ["Si", 0.6665, 0.1672, 0.054], ["Si", 0.8334, 0.5013, 0.0529], ["Si", 0.9994, 0.8329, 0.053], ["Si", 0.0017, 0.3342, 0.0526], ["C", 0.1667, 0.5, 0.0666], ["C", 0.3333, 0.8333, 0.0666], ["C", 0.1667, 1.0, 0.0666], ["C", 0.3333, 0.3333, 0.0666], ["C", 0.5, 0.6667, 0.0666], ["C", 0.5, 0.1667, 0.0666], ["C", 0.6667, 0.5, 0.0666], ["C", 0.8333, 0.8333, 0.0666], ["C", 0.6667, 1.0, 0.0666], ["C", 0.8333, 0.3333, 0.0666], ["C", 0.0, 0.6667, 0.0666], ["C", 0.0, 0.1667, 0.0666], ["Si", 0.1667, 0.5, 0.1067], ["Si", 0.3333, 0.8333, 0.1067], ["Si", 0.1667, 1.0, 0.1067], ["Si", 0.3333, 0.3333, 0.1067], ["Si", 0.5, 0.6667, 0.1067], ["Si", 0.5, 0.1667, 0.1067], ["Si", 0.6667, 0.5, 0.1067], ["Si", 0.8333, 0.8333, 0.1067], ["Si", 0.6667, 1.0, 0.1067], ["Si", 0.8333, 0.3333, 0.1067], ["Si", 0.0, 0.6667, 0.1067], ["Si", 0.0, 0.1667, 0.1067], ["C", 0.1667, 0.6667, 0.1201], ["C", 0.3333, 0.0, 0.1201], ["C", 0.1667, 0.1667, 0.1201], ["C", 0.3333, 0.5, 0.1201], ["C", 0.5, 0.8333, 0.1201], ["C", 0.5, 0.3333, 0.1201], ["C", 0.6667, 0.6667, 0.1201], ["C", 0.8333, 0.0, 0.1201], ["C", 0.6667, 0.1667, 0.1201], ["C", 0.8333, 0.5, 0.1201], ["C", 0.0, 0.8333, 0.1201], ["C", 0.0, 0.3333, 0.1201], ["Si", 0.1667, 0.6667, 0.1601], ["Si", 0.3333, 0.0, 0.1601], ["Si", 0.1667, 0.1667, 0.1601], ["Si", 0.3333, 0.5, 0.1601], ["Si", 0.5, 0.8333, 0.1601], ["Si", 0.5, 0.3333, 0.1601], ["Si", 0.6667, 0.6667, 0.1601], ["Si", 0.8333, 0.0, 0.1601], ["Si", 0.6667, 0.1667, 0.1601], ["Si", 0.8333, 0.5, 0.1601], ["Si", 0.0, 0.8333, 0.1601], ["Si", 0.0, 0.3333, 0.1601], ["C", 1.0, 0.5, 0.1733], ["C", 0.1667, 0.8333, 0.1733], ["C", 0.0, 0.0, 0.1733], ["C", 0.1667, 0.3333, 0.1733], ["C", 0.3333, 0.6667, 0.1733], ["C", 0.3333, 0.1667, 0.1733], ["C", 0.5, 0.5, 0.1733], ["C", 0.6667, 0.8333, 0.1733], ["C", 0.5, 1.0, 0.1733], ["C", 0.6667, 0.3333, 0.1733], ["C", 0.8333, 0.6667, 0.1733], ["C", 0.8333, 0.1667, 0.1733], ["Si", 1.0, 0.5, 0.2135], ["Si", 0.1667, 0.8333, 0.2135], ["Si", 0.0, 0.0, 0.2135], ["Si", 0.1667, 0.3333, 0.2135], ["Si", 0.3333, 0.6667, 0.2135], ["Si", 0.3333, 0.1667, 0.2135], ["Si", 0.5, 0.5, 0.2135], ["Si", 0.6667, 0.8333, 0.2135], ["Si", 0.5, 1.0, 0.2135], ["Si", 0.6667, 0.3333, 0.2135], ["Si", 0.8333, 0.6667, 0.2135], ["Si", 0.8333, 0.1667, 0.2135], ["C", 0.1667, 0.6667, 0.2268], ["C", 0.3333, 0.0, 0.2268], ["C", 0.1667, 0.1667, 0.2268], ["C", 0.3333, 0.5, 0.2268], ["C", 0.5, 0.8333, 0.2268], ["C", 0.5, 0.3333, 0.2268], ["C", 0.6667, 0.6667, 0.2268], ["C", 0.8333, 0.0, 0.2268], ["C", 0.6667, 0.1667, 0.2268], ["C", 0.8333, 0.5, 0.2268], ["C", 0.0, 0.8333, 0.2268], ["C", 0.0, 0.3333, 0.2268], ["H", 0.1667, 0.6667, 0.2495], ["H", 0.3333, 0.0, 0.2495], ["H", 0.1667, 0.1667, 0.2495], ["H", 0.3333, 0.5, 0.2495], ["H", 0.5, 0.8333, 0.2495], ["H", 0.5, 0.3333, 0.2495], ["H", 0.6667, 0.6667, 0.2495], ["H", 0.8333, 0.0, 0.2495], ["H", 0.6667, 0.1667, 0.2495], ["H", 0.8333, 0.5, 0.2495], ["H", 0.0, 0.8333, 0.2495], ["H", 0.0, 0.3333, 0.2495], ["N", 0.1631, 0.8368, 0.6187], ["Si", 0.6647, 0.9896, 0.6311], ["N", 0.6837, 0.2917, 0.8378], ["O", 0.0146, 0.8407, 0.9176], ["O", 0.3398, 0.411, 0.7214], ["O", 0.5247, 0.1715, 0.661], ["O", 0.0576, 0.87, 0.8248], ["O", 0.5452, 0.5923, 0.6779], ["N", 0.3476, 0.8276, 0.6718], ["O", 0.5629, 0.9129, 0.9136], ["O", 0.476, 0.7404, 0.713], ["N", 0.8111, 0.1836, 0.8708], ["N", 0.5575, 0.2232, 0.8293], ["Ge", 0.362, 0.5367, 0.9464], ["O", 0.5133, 0.804, 0.8143], ["Si", 0.6029, 0.7981, 0.928], ["O", 0.9614, 0.3585, 0.8238], ["O", 0.2342, 0.028, 0.6596], ["Ge", 0.177, 0.5119, 0.6391], ["O", 0.8132, 0.3069, 0.6639], ["N", 0.216, 0.3468, 0.9602], ["Si", 0.1641, 0.6709, 0.952], ["O", 0.147, 0.8203, 0.8715], ["O", 0.5016, 0.9752, 0.6168], ["Si", 0.3795, 0.1691, 0.6498], ["Si", 0.1898, 0.2192, 0.7917], ["Ge", 0.3961, 0.5634, 0.6997], ["O", 0.6575, 0.5052, 0.9119], ["O", 0.8411, 0.669, 0.6143], ["N", 0.6797, 0.3373, 0.9629], ["O", 0.669, 0.8576, 0.6148], ["Ge", 0.4243, 0.5622, 0.8724], ["Ge", 0.7234, 0.0123, 0.892], ["O", 0.3641, 0.1713, 0.6153], ["Ge", 0.4835, 0.0285, 0.7492], ["O", 0.3115, 0.935, 0.7282], ["O", 0.0869, 0.7998, 0.6938], ["Si", 0.0134, 0.8987, 0.7002], ["O", 0.0145, 0.4579, 0.7718], ["Ge", 0.6962, 0.512, 0.6298], ["N", 0.3222, 0.1446, 0.966], ["Si", 0.8073, 0.2211, 0.8354], ["O", 0.8114, 0.1659, 0.9679], ["Ge", 0.1783, 0.2397, 0.7267], ["O", 0.8597, 0.392, 0.7223], ["O", 0.8974, 0.8048, 0.7248], ["Si", 0.2264, 0.7844, 0.7469], ["Ge", 0.5131, 0.3491, 0.8951], ["N", 0.5919, 0.2031, 0.7653], ["Si", 0.901, 0.7157, 0.7531], ["O", 0.1498, 0.6856, 0.9182], ["Si", 0.9464, 0.9035, 0.8073], ["O", 0.5744, 0.2293, 0.8936], ["O", 0.9785, 0.9703, 0.9634], ["Si", 0.1499, 0.8299, 0.9052], ["O", 0.1058, 0.073, 0.7079], ["O", 0.9756, 0.4521, 0.6156], ["O", 0.7475, 0.1838, 0.9203], ["O", 0.5972, 0.3276, 0.7114], ["Ge", 0.4282, 0.4773, 0.6513], ["O", 0.0177, 0.5341, 0.9655], ["O", 0.3337, 0.2603, 0.81], ["O", 0.0853, 0.5836, 0.6603], ["Si", 0.3359, 0.2906, 0.9507], ["Ge", 0.0737, 0.9203, 0.6405], ["N", 0.4667, 0.6242, 0.9153], ["Ge", 0.1732, 0.7018, 0.6892], ["O", 0.7959, 0.8617, 0.8232], ["O", 0.614, 0.7954, 0.9638], ["N", 0.6933, 0.3498, 0.6152], ["O", 0.3829, 0.306, 0.6634], ["O", 0.3123, 0.876, 0.8268], ["Ge", 0.6791, 0.5005, 0.9481], ["N", 0.5284, 0.5096, 0.6184], ["O", 0.0411, 0.0779, 0.8019], ["Si", 0.2041, 0.9165, 0.843], ["O", 0.8874, 0.805, 0.7793], ["Ge", 0.7017, 0.3577, 0.7432], ["O", 0.7221, 0.4994, 0.6652], ["N", 0.3662, 0.8449, 0.7711], ["N", 0.4458, 0.3917, 0.8634], ["O", 0.0473, 0.2927, 0.7262], ["Si", 0.6721, 0.9048, 0.8291], ["Ge", 0.5153, 0.8954, 0.6924], ["Si", 0.8955, 0.8451, 0.9384], ["O", 0.0121, 0.9998, 0.6155], ["N", 0.3073, 0.6522, 0.9641], ["Ge", 0.3435, 0.9998, 0.9502], ["O", 0.1674, 0.3624, 0.6169], ["Ge", 0.317, 0.8263, 0.6344], ["O", 0.0655, 0.7423, 0.7573], ["Si", 0.8202, 0.3146, 0.63], ["O", 0.7745, 0.5453, 0.7541], ["N", 0.7797, 0.876, 0.9178], ["Si", 0.0917, 0.4498, 0.8008], ["Si", 0.685, 0.1813, 0.9514], ["O", 0.2211, 0.6138, 0.8087], ["O", 0.6455, 0.8857, 0.8629], ["N", 0.5199, 0.0375, 0.9638], ["Si", 0.3554, 0.784, 0.8054], ["O", 0.2178, 0.1915, 0.7592], ["N", 0.8206, 0.6804, 0.9604], ["Si", 0.4077, 0.2498, 0.839], ["O", 0.7414, 0.0713, 0.8175], ["O", 0.9469, 0.8862, 0.6675], ["Ge", 0.788, 0.3271, 0.8921], ["O", 0.6455, 0.9627, 0.6641], ["O", 0.3012, 0.9745, 0.9145], ["Ge", 0.0321, 0.445, 0.7353], ["O", 0.2917, 0.0884, 0.8515], ["N", 0.1806, 0.6283, 0.7238], ["O", 0.1713, 0.3591, 0.7941], ["N", 0.4921, 0.465, 0.9636], ["N", 0.2778, 0.4891, 0.6668], ["O", 0.3578, 0.2929, 0.9174], ["N", 0.1975, 0.8327, 0.9663], ["Ge", 0.6689, 0.3245, 0.6793], ["N", 0.7988, 0.1527, 0.6174], ["O", 0.5887, 0.0277, 0.7182], ["N", 0.3121, 0.6693, 0.6175]]}, "definitions": "The barrier for holes is the channel's valence edge less the insulator's, and that for electrons is the insulator's conduction edge less the channel's. By our own rule, the glass's valence edge passes over one filled level for every 20 anions, which in oxides usually puts it 0.2 to 0.7 eV under the highest, and with nitrogen can put it further. Its conduction edge passes over up to as many empty levels that are spread over fewer than ten atoms.", "run_times": ["r²SCAN and HSE06 on the channel's crystal (8 atoms): 8 s on 16 vCPUs (Intel Xeon).", "melt, quench and vibrations of the glass with PET-MAD, 6 runs (115 atoms): 1,892 to 2,692 s each on 4 vCPUs (AMD EPYC).", "r²SCAN relaxation of the glass in the DFT code, 4 runs (115 atoms): 152 to 1,312 s each on 16 vCPUs (AMD EPYC, Intel Xeon).", "levels of the glass in the DFT code, once with HSE06 and twice with dielectric-dependent PBE0, 4 runs (115 atoms): 278 to 734 s each on 16 vCPUs (AMD EPYC, Intel Xeon).", "r²SCAN relaxation of the glass in the DFT code, with no result, 2 runs: 545 to 793 s each on 16 vCPUs (AMD EPYC, Intel Xeon).", "melt and quench of the insulator on the channel with PET-MAD, 10 runs (288 atoms): 739 to 2,581 s each on 16 vCPUs (AMD EPYC, Intel Xeon).", "r²SCAN relaxation of the stack in the DFT code, 10 runs (384 atoms): 263 to 826 s each on 16 vCPUs (AMD EPYC, Intel Xeon)."]}